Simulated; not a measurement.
{"material": "amorphous SiO₂/largely crystalline HfO₂ with an oxide layer of 50% B and 50% Bi", "family": "dipole layers between amorphous silica and largely crystalline hafnia", "design": {"dopant": "Bi", "codopant": "B", "share": 50}, "added_cations_1e14_per_cm2": {"B": 3.63, "Bi": 3.63}, "method": "Learned potentials made this structure. NEP89 quenched the two films, and PET-MAD relaxed them, and then, with every mass set to 25 u, melted the middle of the stack at 5000 K, held it at 3200 K for 4.5 ps, cooled it to 1400 K in 9 ps and then to 100 K, and relaxed it. r²SCAN at 500 eV (PAW, Γ point, dipole correction) then relaxed it for up to 12 steps, towards 0.12 eV/Å. Atoms tagged 0 stayed where the potentials put them, and those tagged 2 moved as one body. The undoped stacks' and crystalline oxides' values were calculated beforehand in the DFT code, with the same PAW files. A threshold shift is the vacuum step of a blank, which is the same stack with a layer of HfO₂, less this stack's.", "check_against_measurements": "This method missed its check: for six elements, differences between mean shifts were 0.32 V off, where 0.25 was allowed and predicting no change gives 0.44. That supports a large change's direction, and not its size. The other quantities are unchecked. No measured shift was compared for B. No measured shift was compared for Bi.", "limits": "There is no silicon channel, gate metal or fixed charge, and the layer was put at the interface by hand. The potentials have no explicit long-range electrostatics. PET-MAD's energies favour large dipoles more than r²SCAN's do, so it probably exaggerates differences between layers. The slab's free faces can set its gap. The melt's height is fixed by an assumed volume for each oxide, which the added thickness mostly repeats.", "note": "This is one small glass. Its step scatters from glass to glass by 0.6 to 1.2 V, depending on the layer, so only the mean of many is a prediction. A state's shares are as the DFT code divides it among the atoms, and another division would give other shares.", "zero_of_the_shifts": "The blank only adds HfO₂ to HfO₂, which should shift nothing, yet its vacuum step lies 0.26 ± 0.05 V from that of the stack with no layer, for an unknown cause. So the zero of these shifts is unsure by about that much, and those from the blank were mostly more negative than the measured ones.", "threshold_shift_of_all_cells_V": {"mean": -0.601, "standard_error": 0.066, "cells": 128, "mean_from_the_stack_with_no_layer": -0.336}, "r2SCAN": {"vacuum_step_hafnia_less_silica_eV": -1.661, "slab_gap_eV": 3.581, "highest_filled_state_shares": {"O": 0.85, "Si": 0.0, "Hf": 0.01, "Bi": 0.11, "B": 0.02}, "lowest_empty_state_shares": {"O": 0.43, "Si": 0.0, "Hf": 0.11, "Bi": 0.44, "B": 0.01}, "threshold_shift_V": -0.164, "largest_force_left_eV_per_angstrom": 0.102, "dopants": {"B": {"effective_coordination_number": 2.98, "oxygen_bond_angstrom": 1.374, "share_of_its_oxygens_on_Si": 0.1, "share_of_its_oxygens_on_Hf": 0.5}, "Bi": {"effective_coordination_number": 4.2, "oxygen_bond_angstrom": 2.254, "share_of_its_oxygens_on_Si": 0.31, "share_of_its_oxygens_on_Hf": 0.46}}, "Si_O_Si_bridges": 45, "oxygens_on_one_Si": 6, "O_O_bonds": 0}, "structure_from_the_learned_potentials": {"cell_angstrom": [10.5, 10.5, 29.0], "elements": "O Si O O O O O O Si Si O O O Si O O O Si O O Si O O O Si Si O Si Si Si Si O O O O O O Si Si O Si O Si O O O O O Si Si O O O Si O O O Si O O Si O Si O O Si Si O O O O O Hf O O O Hf O O O O O O O O O Hf O Hf O O O O O O O Hf O O O O O Hf O Hf O O O Hf O Hf Hf Hf O O O Hf O Hf Hf O O O Hf Hf O Hf O Hf O O Hf O O O Hf O Hf Hf Hf O Hf O O O Bi B O B Bi O O Bi O B B O O O O O Bi O O", "tags": "11000011000111110101000110110001100010001001010111000100100101010110100021211122221122221212212211122111121222221212111121122122212211111212211111111111111111111111", "positions_angstrom": [[3.84, 7.775, 18.201], [0.76, 1.203, 9.232], [7.84, 9.416, 5.626], [8.157, 5.403, 7.415], [1.144, 0.239, 5.873], [3.814, 4.537, 5.613], [6.423, 8.834, 10.28], [6.49, 0.984, 9.768], [5.002, 1.686, 6.148], [2.759, 5.348, 6.576], [5.724, 2.92, 5.402], [3.816, 1.763, 11.535], [4.238, 10.163, 9.922], [3.22, 0.337, 11.011], [7.419, 4.647, 11.503], [6.123, 6.884, 12.099], [7.448, 3.324, 8.924], [8.993, 5.049, 11.27], [1.737, 1.59, 7.995], [2.83, 10.048, 12.435], [8.158, 5.497, 5.788], [0.932, 2.723, 5.675], [3.029, 6.828, 5.994], [10.21, 4.2, 11.92], [9.442, 8.105, 11.67], [9.995, 9.21, 8.678], [9.862, 8.622, 10.187], [0.92, 3.22, 11.4], [6.322, 9.556, 6.192], [4.019, 7.942, 6.61], [8.679, 4.283, 8.466], [5.486, 5.786, 9.885], [9.304, 5.061, 9.693], [1.177, 5.092, 6.475], [6.14, 9.698, 7.81], [0.122, 8.522, 5.63], [1.238, 2.228, 12.6], [4.744, 5.787, 8.472], [5.435, 4.437, 5.857], [9.903, 0.354, 8.728], [5.97, 5.418, 11.404], [5.652, 0.36, 5.532], [0.051, 3.935, 6.253], [4.784, 4.437, 11.987], [9.838, 3.474, 7.647], [4.894, 3.21, 9.772], [8.956, 8.503, 7.666], [1.75, 0.401, 10.279], [0.336, 7.846, 14.341], [6.11, 2.402, 9.053], [4.578, 7.365, 8.047], [5.369, 8.294, 5.778], [9.338, 4.465, 5.299], [6.527, 8.475, 11.875], [8.583, 6.984, 5.388], [2.973, 9.179, 6.519], [0.272, 2.485, 10.084], [1.333, 9.26, 6.476], [5.412, 1.902, 7.694], [2.39, 3.864, 10.957], [9.041, 8.372, 6.044], [5.563, 9.354, 12.802], [1.845, 1.586, 6.375], [8.095, 8.825, 12.21], [5.596, 4.886, 7.419], [3.94, 3.33, 11.099], [5.808, 10.035, 9.393], [3.397, 1.702, 5.966], [0.155, 8.29, 12.73], [3.217, 5.222, 8.159], [0.969, 8.95, 8.033], [6.674, 5.241, 5.158], [6.556, 7.788, 23.415], [4.128, 0.722, 18.065], [0.012, 6.05, 23.789], [1.468, 6.163, 19.771], [8.137, 9.611, 18.327], [9.414, 2.621, 20.092], [2.454, 9.546, 23.836], [5.258, 9.537, 23.785], [2.772, 4.29, 22.012], [0.053, 4.302, 21.826], [4.177, 9.604, 20.242], [6.79, 0.869, 17.919], [2.454, 6.04, 23.83], [8.028, 0.792, 22.024], [6.554, 0.789, 23.412], [7.7, 9.542, 23.842], [0.35, 4.217, 19.725], [0.059, 0.793, 21.829], [7.283, 4.872, 14.878], [0.004, 2.553, 23.78], [2.778, 0.791, 22.021], [1.698, 6.475, 16.946], [5.309, 7.783, 21.827], [8.031, 7.796, 22.031], [0.464, 5.082, 16.296], [4.222, 4.275, 18.217], [7.594, 7.228, 14.965], [5.302, 4.288, 21.819], [2.448, 2.545, 23.831], [1.912, 1.129, 15.102], [5.463, 0.697, 19.649], [9.417, 9.562, 20.195], [2.867, 2.511, 18.417], [0.061, 7.807, 21.836], [3.31, 2.53, 16.301], [8.025, 4.297, 22.019], [3.892, 6.04, 22.302], [7.695, 2.542, 23.83], [9.143, 6.046, 22.315], [1.304, 4.294, 23.409], [2.943, 5.926, 18.398], [5.307, 0.784, 21.824], [1.358, 9.406, 19.338], [5.257, 6.033, 23.781], [5.228, 7.929, 19.678], [9.31, 0.789, 18.235], [0.216, 7.864, 19.774], [8.362, 6.056, 18.361], [5.253, 2.541, 23.778], [1.521, 1.058, 17.958], [6.641, 9.526, 19.679], [1.31, 7.796, 23.419], [1.305, 0.794, 23.414], [4.392, 6.018, 20.147], [3.894, 9.541, 22.308], [7.7, 6.039, 23.84], [9.138, 2.546, 22.306], [6.776, 7.184, 18.643], [0.01, 9.554, 23.8], [3.889, 2.542, 22.301], [4.137, 2.485, 20.113], [9.376, 6.006, 20.152], [6.642, 2.395, 19.876], [8.082, 2.548, 18.374], [4.184, 9.758, 15.46], [6.55, 4.29, 23.407], [0.317, 0.762, 19.612], [9.147, 9.546, 22.32], [2.779, 7.793, 22.024], [5.481, 4.125, 19.748], [1.459, 2.506, 19.988], [8.9, 5.844, 16.348], [0.407, 6.27, 14.61], [5.299, 1.199, 16.003], [7.057, 3.582, 15.405], [9.44, 7.89, 18.228], [8.288, 8.323, 15.508], [3.842, 8.555, 13.824], [1.241, 3.444, 15.483], [9.117, 6.552, 11.753], [2.593, 9.653, 17.278], [1.698, 4.189, 18.09], [2.126, 2.404, 15.578], [7.93, 5.96, 15.354], [9.72, 4.321, 18.055], [7.141, 4.492, 18.716], [1.63, 8.771, 14.722], [7.786, 3.072, 16.453], [9.575, 8.579, 15.102], [0.919, 0.37, 13.466], [7.706, 9.12, 16.428], [6.047, 2.885, 14.844]]}, "structure_after_r2SCAN": {"cell_angstrom": [10.5, 10.5, 29.0], "elements": "O Si O O O O O O Si Si O O O Si O O O Si O O Si O O O Si Si O Si Si Si Si O O O O O O Si Si O Si O Si O O O O O Si Si O O O Si O O O Si O O Si O Si O O Si Si O O O O O Hf O O O Hf O O O O O O O O O Hf O Hf O O O O O O O Hf O O O O O Hf O Hf O O O Hf O Hf Hf Hf O O O Hf O Hf Hf O O O Hf Hf O Hf O Hf O O Hf O O O Hf O Hf Hf Hf O Hf O O O Bi B O B Bi O O Bi O B B O O O O O Bi O O", "tags": "11000011000111110101000110110001100010001001010111000100100101010110100021211122221122221212212211122111121222221212111121122122212211111212211111111111111111111111", "positions_angstrom": [[4.148, 7.982, 17.998], [0.765, 1.199, 9.231], [7.84, 9.416, 5.626], [8.157, 5.403, 7.415], [1.144, 0.239, 5.873], [3.814, 4.537, 5.613], [6.473, 8.838, 10.256], [6.509, 0.985, 9.765], [5.002, 1.686, 6.148], [2.759, 5.348, 6.576], [5.724, 2.92, 5.402], [3.838, 1.768, 11.515], [4.26, 10.162, 9.896], [3.246, 0.34, 10.979], [7.439, 4.663, 11.5], [6.151, 6.901, 12.083], [7.448, 3.324, 8.924], [9.016, 5.055, 11.272], [1.737, 1.59, 7.995], [2.888, 10.046, 12.391], [8.158, 5.497, 5.788], [0.932, 2.723, 5.675], [3.029, 6.828, 5.994], [10.226, 4.189, 11.905], [9.494, 8.097, 11.647], [9.995, 9.21, 8.678], [9.875, 8.592, 10.159], [0.951, 3.231, 11.387], [6.322, 9.556, 6.192], [4.019, 7.942, 6.61], [8.679, 4.283, 8.466], [5.478, 5.787, 9.889], [9.3, 5.07, 9.69], [1.177, 5.092, 6.475], [6.14, 9.698, 7.81], [0.122, 8.522, 5.63], [1.296, 2.257, 12.591], [4.744, 5.787, 8.472], [5.435, 4.437, 5.857], [9.903, 0.354, 8.728], [5.989, 5.425, 11.4], [5.652, 0.36, 5.532], [0.051, 3.935, 6.253], [4.818, 4.424, 11.984], [9.838, 3.474, 7.647], [4.906, 3.213, 9.76], [8.956, 8.503, 7.666], [1.765, 0.398, 10.265], [0.487, 7.905, 14.227], [6.118, 2.397, 9.047], [4.578, 7.365, 8.047], [5.369, 8.294, 5.778], [9.338, 4.465, 5.299], [6.59, 8.485, 11.847], [8.583, 6.984, 5.388], [2.973, 9.179, 6.519], [0.295, 2.485, 10.083], [1.333, 9.26, 6.476], [5.412, 1.902, 7.694], [2.416, 3.882, 10.936], [9.041, 8.372, 6.044], [5.644, 9.397, 12.758], [1.845, 1.586, 6.375], [8.155, 8.822, 12.193], [5.596, 4.886, 7.419], [3.958, 3.335, 11.084], [5.832, 10.038, 9.387], [3.397, 1.702, 5.966], [0.256, 8.339, 12.632], [3.217, 5.222, 8.159], [0.969, 8.95, 8.033], [6.674, 5.241, 5.158], [6.876, 8.026, 23.234], [4.413, 0.91, 17.826], [0.332, 6.288, 23.608], [1.788, 6.409, 19.54], [8.418, 9.771, 18.186], [9.721, 2.88, 19.915], [2.774, 9.784, 23.655], [5.579, 9.776, 23.604], [3.092, 4.529, 21.831], [0.373, 4.54, 21.644], [4.476, 9.84, 20.052], [7.022, 1.16, 17.691], [2.775, 6.278, 23.649], [8.348, 1.03, 21.843], [6.874, 1.027, 23.231], [8.02, 9.78, 23.66], [0.68, 4.453, 19.561], [0.379, 1.031, 21.647], [7.447, 5.092, 14.8], [0.324, 2.791, 23.598], [3.098, 1.029, 21.84], [2.018, 6.594, 16.671], [5.629, 8.021, 21.646], [8.351, 8.034, 21.85], [0.718, 5.178, 16.145], [4.513, 4.49, 18.01], [7.732, 7.44, 14.908], [5.622, 4.526, 21.638], [2.768, 2.783, 23.65], [2.075, 1.15, 15.053], [5.726, 0.954, 19.46], [9.685, 9.76, 20.021], [3.143, 2.718, 18.203], [0.381, 8.045, 21.655], [3.513, 2.649, 16.103], [8.345, 4.535, 21.838], [4.213, 6.278, 22.121], [8.015, 2.78, 23.649], [9.463, 6.284, 22.134], [1.625, 4.532, 23.227], [3.249, 6.146, 18.15], [5.628, 1.022, 21.643], [1.657, 9.681, 19.283], [5.578, 6.272, 23.6], [5.518, 8.18, 19.484], [9.544, 0.998, 18.113], [0.546, 8.114, 19.604], [8.675, 6.316, 18.207], [5.573, 2.779, 23.596], [1.764, 1.291, 17.788], [6.921, 9.821, 19.516], [1.63, 8.034, 23.238], [1.625, 1.033, 23.232], [4.726, 6.253, 19.949], [4.214, 9.779, 22.126], [8.02, 6.277, 23.658], [9.458, 2.784, 22.124], [7.169, 7.569, 18.48], [0.33, 9.792, 23.618], [4.209, 2.78, 22.12], [4.431, 2.704, 19.909], [9.692, 6.26, 19.984], [6.94, 2.639, 19.693], [8.382, 2.783, 18.227], [4.326, 9.748, 15.367], [6.87, 4.528, 23.226], [0.609, 0.992, 19.444], [9.467, 9.784, 22.138], [3.099, 8.032, 21.842], [5.756, 4.362, 19.557], [1.771, 2.74, 19.823], [9.131, 6.058, 16.197], [0.585, 6.329, 14.444], [5.653, 1.26, 15.858], [7.31, 3.824, 15.398], [9.797, 8.132, 18.024], [8.464, 8.53, 15.387], [3.942, 8.551, 13.74], [1.389, 3.484, 15.36], [9.175, 6.546, 11.778], [2.816, 9.862, 16.997], [1.986, 4.39, 17.897], [2.305, 2.465, 15.456], [8.116, 6.174, 15.256], [10.023, 4.584, 17.912], [7.419, 4.782, 18.56], [1.771, 8.837, 14.614], [8.214, 3.338, 16.301], [9.766, 8.686, 14.99], [1.007, 0.392, 13.445], [7.928, 9.415, 16.255], [6.211, 3.132, 15.031]]}, "run_times": ["melt and quench of 2 cells with the learned potential PET-MAD, 64 runs (164 atoms): 2,165 to 8,249 s each on 4 vCPUs (AMD EPYC, Intel Xeon).", "r²SCAN relaxation, 128 runs (164 atoms): 113 to 926 s each on 16 vCPUs (AMD EPYC, Intel Xeon).", "HSE06 single point, 4 runs (164 atoms): 850 to 1,168 s each on 16 vCPUs (Intel Xeon)."]}